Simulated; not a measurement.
{"property": "capture of carriers at a defect's level", "host": "monoclinic HfO₂", "formula": "HfO2", "space_group": "P2_1/c", "defect": "Sn on a site of Hf next to an interstitial N", "symbol": "Sn_Hf–N_i", "level": "(-1/-2)", "method": "Every value is calculated by DFT, and not measured, in our plane-wave PAW DFT code. Each is under its method's name: the screened hybrid HSE06; DD-r²SCAN, which is r²SCAN with a share of 1/ε∞ = 0.22 of unscreened exact exchange; the middle-range hybrid HISS; or plain r²SCAN, whose gap is too narrow. The cell has 144 sites, on r²SCAN's lattice, with one mean-value k-point and smooth cutoffs centred on 510 eV (HSE06 and HISS) and 540 eV (DD-r²SCAN and r²SCAN). Each charge's start came from a search of many sites, shapes and spins in r²SCAN and HSE06, on an earlier build. HSE06 relaxed those starts. To find two states that a downhill path joins, one charge's structure is then given the other charge and relaxed. Each method relaxed both states at those spins, and followed each along the line through the minima, with closed shells kept unpolarised. Lower electronic states were searched for at both minima's structures, and not at the other points. The points take a looser SCF tolerance than the default, which moved a test's energy by under 0.2 meV. Where the carrier leaves its orbital on the defect, the difference of the two curves is extended as a straight line. Levels have Kumagai and Oba's correction (Phys. Rev. B 89, 195205), and count from that method's own band edges. The ions beyond the cell are added, as a second vibration that a point charge displaces, to the relaxation energies, Huang–Rhys factors, light, barriers and cross-sections. Cross-sections follow Alkauskas, Yan and Van de Walle (Phys. Rev. B 90, 075202), on each method's anharmonic curves. All take HSE06's electron–phonon coupling with the bands within 26 meV of the edge, uncorrected for the cell's charge, and a point charge's Sommerfeld factor at HSE06's harmonic mean mass. That analysis is by our own code. There is no spin–orbit coupling, dispersion term, vibrational entropy or narrowing of the gap by vibrations.", "lab_check": {"result": "This kind missed most of the marks that were set before it was compared with measurements. Only its levels passed. The figures are HSE06's, mostly for Si, Ge and GaN, and no gate oxide or silicon nitride was checked.", "levels": "Passed in HSE06 and DD-r²SCAN, and missed in the other two. 55 of 57 were found, and missed by 0.13 eV on average (10% of the gap), and by up to 0.67. DD-r²SCAN's missed by 0.13, HISS's by 0.18 and r²SCAN's by 0.28. Differences within a host missed by 0.14 eV, which is 90% of their mean size, though those over 0.2 eV had the right sign in 93% of pairs. The only three in oxides (Ga₂O₃ and ZnO) were all about 0.4 eV too shallow (34 to 71% of their depth). HSE06's gaps of GaN and AlN are 8% too narrow, and the other hybrids' 5 to 16% too wide. Oxides' gaps may be further off.", "relaxation_energies": "Missed. 20 were too large by 0.17 eV on average (53% of the measured mean), as an offset and not a factor, and the other hybrids' were larger still. In GaN about 0.07 eV of that comes from how the measured ones are defined. Changes within a host were good to 28%, and those over 0.1 eV had the right sign in 96% of pairs. Ten phonon energies were 37% too low, largely as they leave out the ions beyond the cell.", "light": "Missed. All 16 energies were too low, by 0.45 eV on average (17%; DD-r²SCAN's missed by 12% and HISS's by 11%) and by up to 1.3 in ZnO, though changes over 0.2 eV within a host all had the right sign. Ten widths in GaN were within 11% on average, but their order was unreliable.", "cross_sections": "Missed badly. 30 of 44 got a value. The 16 that release under three times their relaxation energy were off by a median factor of 10, and by up to 10⁵. The other 14 were off by a median factor of about 6,000, and by up to 10¹⁰ or more, nearly all too low, as were all 7 at attractive centres.", "barriers": "Missed. The cross-sections' own had a value for only 11, which missed by 0.02 eV on average, or as much as their size. Of the 16 classical barriers on the curves, 8 were under 0.1 eV, and the rest were 0.12 to 2.3 eV. So a high barrier or a small cross-section here doesn't show that the real capture is slow."}, "known_error": "A random sample, of 69 levels of 25 defects, was repeated in HSE06 in a cell about twice as large, at one k-point. In gaps over 2 eV the levels moved by 0.3% of the gap on average, the relaxation energies by 1.5% of their mean and the barriers by 5% of theirs. In narrower gaps those were 1.3%, 7% and 27%, the last mostly in a few cases. Cross-sections typically moved under twofold, but at worst by over 10⁵ (in Ge). By the later, fuller set of those repeats, about one in nine distances between the minima, and one in seven Huang–Rhys factors, moved by 10% or more. Searching 26 crossings in all coordinates changed their barriers by about 20% of their mean, and lowered 5 by over 0.1 eV. In a small cell, VASP's HSE06 repeated 172 sums of the two relaxation energies to 0.3% of their mean in the wider gaps, and to 0.5% in the narrower. In one more it ended in another electronic state, and was 55% higher. A barrier that rests on an extended curve is rough. Searching 61 defects again, with three times the random moves, found a lower state at 7 of their 183 stable charges (4%).", "definitions": "Q is the mass-weighted distance along the straight line from the higher charge's minimum (x = 0) to the lower's (x = 1). A charge's relaxation energy is its energy at the other's structure above its own minimum. Its phonon energy is from the cell's curvature along Q about that minimum, and its Huang–Rhys factor counts the phonons in its relaxation. A barrier on the curves is the least classical energy at which the two states meet, with the carrier at its band's edge. Tunnelling or a crossing off the line can make a real activation energy far lower, and a repulsive centre's field adds to it. Marcus's is (released − λ)²/4λ, for the mean relaxation energy λ, where the two are within twofold. A capture is inverted if it releases more than the final charge's relaxation energy. Light's energies are vertical ones, between the level and that band's edge. They're given where they lie in the gap and both charges keep the carrier on the defect, and don't show that it glows. A width is at half height, for a Gaussian. It takes one vibration along the line for all those in the cell, and so is narrower than they would give wherever soft and stiff ones both take part. A cross-section is for direct capture by many phonons alone, into one final structure, and is the coefficient over √(3kT/m), with the density-of-states mass. It leaves out capture through excited or hydrogen-like states, other vibrations, Auger capture and light, so a real one can be far larger. The carrier is taken to be in its band, though many oxides trap holes by themselves. A host's atom between the sites, with an empty site beside it, has sometimes just swung aside by about 1 Å, with its bonds whole. A small v is a vacancy.", "notes_with_values_in_HSE06_unless_they_name_another_method": ["In this host HSE06 traps a hole with no defect, about 0.11 eV from its band's edge. So a defect binds one only by as much as its level is deeper than that.", "Some of these results are doubtful; see the notes after them."], "band_gap_eV": {"HSE06": 5.72, "DD-r²SCAN": 6.58, "HISS": 6.58, "r²SCAN": 4.59}, "level_above_valence_band_eV": {"HSE06": 4.42, "DD-r²SCAN": 4.72, "HISS": 5.01, "r²SCAN": 3.44}, "distance_between_the_minima_u½Å": {"HSE06": 5.1, "DD-r²SCAN": 5.1, "HISS": 5.15, "r²SCAN": 5.08}, "longest_move_of_an_atom_Å": {"HSE06": 0.39, "DD-r²SCAN": 0.4, "HISS": 0.41, "r²SCAN": 0.37}, "part_of_each_relaxation_energy_from_ions_beyond_the_cell_eV": 0.28, "states": [{"charge": -1, "net_spin_μB": 0, "structure_in_HSE06": "One O lies between the sites, with 1 N at 1.46 Å, 3 Hf at 2.12 to 2.74 Å and 4 O at 2.51 to 2.74 Å. One N lies 0.45 Å from a 3-fold site of O, with 1 O at 1.46 Å, 1 Sn at 2.07 Å and 2 Hf at 2.13 Å. One Sn lies on a 7-fold site of Hf, with 1 N at 2.07 Å and 6 O at 2.07 to 2.29 Å.", "relaxation_energy_eV": {"HSE06": 3.03, "DD-r²SCAN": 3.09, "HISS": 3.35, "r²SCAN": 2.63}, "phonon_energy_meV": {"HSE06": 46, "DD-r²SCAN": 46, "HISS": 49, "r²SCAN": 42}, "Huang_Rhys_factor": {"HSE06": 64.0, "DD-r²SCAN": 65.0, "HISS": 66.0, "r²SCAN": 60.0}}, {"charge": -2, "net_spin_μB": 1, "structure_in_HSE06": "One O lies between the sites, with 3 Hf at 2.13 to 2.23 Å, 1 N at 2.16 Å and 5 O at 2.41 to 2.74 Å. One N lies 0.82 Å from a 3-fold site of O, with 1 Sn at 2.07 Å, 3 Hf at 2.11 to 2.94 Å and 6 O at 2.16 to 2.70 Å. One Sn lies on a 7-fold site of Hf, with 6 O at 2.06 to 2.26 Å and 1 N at 2.07 Å.", "relaxation_is_a_rough_one_from_an_extended_curve_in": "HSE06, DD-r²SCAN, HISS and r²SCAN", "relaxation_energy_eV": {"HSE06": 3.39, "DD-r²SCAN": 3.54, "HISS": 3.78, "r²SCAN": 3.11}, "phonon_energy_meV": {"HSE06": 31, "DD-r²SCAN": 32, "HISS": 33, "r²SCAN": 30}, "Huang_Rhys_factor": {"HSE06": 100.0, "DD-r²SCAN": 110.0, "HISS": 110.0, "r²SCAN": 98.0}}], "electron_capture": {"reaction": "Sn_Hf–N_i(-1) + e⁻ → Sn_Hf–N_i(-2)", "centre": "repulsive", "energy_released_eV": {"HSE06": 1.3, "DD-r²SCAN": 1.86, "HISS": 1.56, "r²SCAN": 1.14}, "barrier_rests_on_an_extended_curve_in": "HSE06, DD-r²SCAN, HISS and r²SCAN", "barrier_on_the_curves_eV": {"HSE06": "0.2 to 0.4, by where the extension begins", "DD-r²SCAN": "0.1 to 0.3, by where the extension begins", "HISS": "0.2 to 0.4, by where the extension begins", "r²SCAN": "0.2 to 0.4, by where the extension begins"}, "Marcus's_barrier_eV": {"HSE06": 0.28, "DD-r²SCAN": 0.16, "HISS": 0.28, "r²SCAN": 0.26}, "absorbed_light_that_frees_the_carrier_eV": {"HSE06": 4.33, "DD-r²SCAN": 4.96, "HISS": 4.91, "r²SCAN": 3.78}, "no_cross_section": "The curves give none."}, "hole_capture": {"reaction": "Sn_Hf–N_i(-2) + h⁺ → Sn_Hf–N_i(-1)", "centre": "attractive", "energy_released_eV": {"HSE06": 4.42, "DD-r²SCAN": 4.72, "HISS": 5.01, "r²SCAN": 3.44}, "Marcus's_barrier_eV": {"HSE06": 0.11, "DD-r²SCAN": 0.15, "HISS": 0.15, "r²SCAN": 0.03}, "emitted_light_eV": {"HSE06": 1.39, "DD-r²SCAN": 1.62, "HISS": 1.66, "r²SCAN": 0.81}, "its_width_at_0_K_eV": {"HSE06": 0.57, "DD-r²SCAN": 0.58, "HISS": 0.6, "r²SCAN": 0.52}, "doubts_on_the_cross_section": "An attractive centre often captures much faster through its hydrogen-like states.", "direct_multiphonon_cross_section_at_300_K_cm²": {"HSE06": 1.6e-19, "DD-r²SCAN": 5.2e-21, "HISS": 4.4e-21, "r²SCAN": 4.9e-17}, "its_range_among_the_hybrids_in_decades": 1.6, "in_HSE06": {"coupling_eV_per_u½Å": 0.0081, "coupling_taken_at": "Sn_Hf–N_i(-2)", "Sommerfeld_factor_at_300_K": 30.0, "coefficient_at_300_K_cm³_per_s": 1.1e-12, "cross_section_cm²": {"150 K": 3.6e-20, "450 K": 7.3e-19}, "its_activation_energy_near_300_K_eV": 0.09}}, "agreement_between_methods": {"the_level_lies": {"in the gap's upper half": "HSE06, DD-r²SCAN, HISS and r²SCAN"}, "the_electron's_capture_is": {"not inverted": "HSE06, DD-r²SCAN, HISS and r²SCAN"}, "the_hole's_capture_is": {"inverted": "HSE06, DD-r²SCAN, HISS and r²SCAN"}, "range_of_λ_among_the_hybrids_as_percent_of_its_mean": 10}, "atoms_in_HSE06": {"orbital_that_takes_the_carrier": "By Löwdin's projections at x = 0.5 and one k-point, which can make like atoms differ, it has 50% on N1 (mostly p), 27% on O1 (mostly p) and 7% on Hf3 (mostly d), and 1% on the half of the atoms that is furthest from the defect.", "bonds_and_near_distances_that_change_most_Å_from_-1_to_-2": ["O1–N1 1.464 → 2.163", "Hf3–O1 2.739 → 2.229", "Hf4–N1 3.301 → 2.936", "Hf2–O12 2.194 → 2.410", "O13–Hf3 2.269 → 2.402", "Hf2–O11 2.316 → 2.448"], "columns": "atom | place at x = 0, in Å from the defect's middle | move to x = 1, in Å | moments at x = 0 and 1, in μB | Bader charges likewise", "nearest_atoms": ["N1 | 0.45 0.55 0.15 | 0.11 0.27 -0.23 | 0.00 0.64 | -0.92 -1.24", "Sn1 | -0.40 -0.39 -1.49 | -0.01 0.04 0.02 | 0.00 0.01 | 2.53 2.54", "O1 | -0.05 -0.16 1.33 | -0.03 -0.06 0.38 | 0.00 0.15 | -0.93 -1.27", "O2 | 1.31 -1.50 -1.15 | -0.06 0.00 0.05 | 0.00 0.00 | -1.35 -1.35", "O3 | 0.82 1.08 -2.28 | 0.06 -0.08 -0.12 | 0.00 0.07 | -1.34 -1.32", "O4 | -1.06 -1.81 -2.84 | -0.01 0.02 0.01 | 0.00 0.00 | -1.38 -1.38", "Hf1 | -0.86 1.80 1.27 | 0.07 -0.06 0.00 | 0.00 0.03 | 2.72 2.71", "Hf2 | 1.99 -0.79 0.74 | -0.20 0.11 0.06 | 0.00 0.02 | 2.73 2.73", "O5 | -1.55 0.68 -3.06 | 0.01 0.02 -0.02 | 0.00 0.00 | -1.40 -1.40", "O6 | -1.48 -1.93 -0.25 | 0.00 0.01 0.01 | 0.00 0.00 | -1.39 -1.39", "O7 | -2.07 0.74 -0.42 | 0.01 -0.04 -0.03 | 0.00 0.00 | -1.39 -1.39", "O8 | -0.23 1.36 3.32 | -0.04 0.13 0.09 | 0.00 0.00 | -1.35 -1.35", "O9 | 1.00 -2.49 1.41 | 0.00 -0.01 0.01 | 0.00 0.00 | -1.35 -1.35", "O10 | -2.48 0.69 2.22 | -0.01 0.01 -0.04 | 0.00 0.00 | -1.41 -1.41", "Hf3 | -1.25 -0.34 3.79 | 0.11 0.00 -0.12 | 0.00 0.02 | 2.77 2.76", "Hf4 | 2.47 2.20 -1.87 | -0.02 -0.02 0.01 | 0.00 0.02 | 2.77 2.77", "O11 | 3.20 -1.84 2.42 | -0.01 0.00 0.02 | 0.00 0.00 | -1.41 -1.41", "O12 | 3.61 -1.92 -0.21 | -0.02 0.01 0.00 | 0.00 0.00 | -1.41 -1.42", "O13 | -2.36 -1.91 5.00 | -0.01 -0.02 0.00 | 0.00 0.00 | -1.41 -1.41"]}, "curves_in_HSE06": {"columns": "x | Q in u½Å | the cell's energy in eV above its own minimum, of Sn_Hf–N_i(-1) | of Sn_Hf–N_i(-2). Brackets mark a point that the curve leaves out, as one charge's electrons are changing their state there or before it, and a dash one that wasn't obtained.", "points": ["-0.49 | -2.49 | 2.670 | (4.209)", "-0.39 | -1.98 | 1.455 | (2.972)", "-0.28 | -1.41 | 0.636 | (2.119)", "-0.18 | -0.92 | 0.242 | (1.691)", "0.00 | 0.00 | 0.000 | (1.385)", "0.25 | 1.27 | 0.303 | (1.596)", "0.50 | 2.55 | 0.985 | 0.802", "0.75 | 3.82 | 1.835 | 0.188", "1.00 | 5.10 | 2.745 | 0.000", "1.21 | 6.18 | 3.535 | 0.130", "1.46 | 7.43 | 4.504 | 0.612", "1.68 | 8.58 | (5.557) | 1.433", "1.90 | 9.68 | (6.885) | 2.658"]}, "host_crystal": {"primitive_cell_Å": ["5.1136 0.0000 -0.0068", "0.0000 5.1816 0.0000", "-0.8647 0.0000 5.2237"], "supercell_matrix": [[-1, 2, -1], [1, 2, 1], [2, -1, -1]], "nearest_image_Å": 12.4, "means_over_directions_in_r²SCAN": {"optical_permittivity": 4.55, "static_permittivity": 17.6, "mean_longitudinal_optical_phonon_meV": 83}, "masses_of_one_band_and_valley_in_HSE06": {"electron": {"density_of_states": 1.6, "harmonic_mean": 1.3}, "hole": {"density_of_states": 3.1, "harmonic_mean": 2.7}}}, "notes_on_the_results": {"notes_with_values_in_HSE06_unless_they_name_another_method": ["This Sn_Hf–N_i(-1) lies 0.18 eV above the lowest that was found at that charge, and so is metastable. The level between the two charges' lowest states is at 4.60 eV from the valence band's edge.", "At the other charge's structure Sn_Hf–N_i(-1) has a lower electronic state than the one whose values are given: by 0.07 eV in DD-r²SCAN (net spin 0 μB).", "Sn_Hf–N_i(-2) is never the lowest charge (a negative U), by at least 0.75 eV: -1 and -3 are equal at 3.85 eV from the valence band's edge.", "In DD-r²SCAN the carrier changes its orbital on the defect between the minima. The curves keep to one orbital, so barriers beyond that change are less sure."]}, "run_times": ["HSE06 relaxation and search for lower electronic states in our DFT code, 4 runs (145 atoms): 31 to 39 s each on one H100.", "HSE06 in our DFT code: both charges' relaxations, the points of both curves, and the searches for lower electronic states (145 atoms): 285 s on one H100.", "HSE06 relaxation of the perfect supercell, and band edges in the primitive cell, in our DFT code (144 atoms): 19 s on one H200.", "HSE06 electron–phonon couplings with the band edges in our DFT code (145 atoms): 156 s on one H100.", "DD-r²SCAN in our DFT code: both charges' relaxations, the points of both curves, and the searches for lower electronic states (145 atoms): 454 s on one H100.", "DD-r²SCAN relaxation of the perfect supercell, and band edges in the primitive cell, in our DFT code (144 atoms): 17 s on one H200.", "HISS in our DFT code: both charges' relaxations, the points of both curves, and the searches for lower electronic states (145 atoms): 428 s on one H100.", "HISS relaxation of the perfect supercell, and band edges in the primitive cell, in our DFT code (144 atoms): 49 s on one H200.", "r²SCAN in our DFT code: both charges' relaxations, the points of both curves, and the searches for lower electronic states (145 atoms): 1,564 s on 32 vCPUs (AMD EPYC 9755).", "r²SCAN relaxation of the perfect supercell, and band edges in the primitive cell, in our DFT code (144 atoms): 20 s on 32 vCPUs (AMD EPYC)."]}